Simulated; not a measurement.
{"formula": "CaFeZrNbO7", "space_group": "Cc", "property": "refractive index and optical absorption", "method": {"name": "r²SCAN+U by independent particles, moved to HSE06's gap, without excitons, local fields, phonons or spin–orbit coupling", "program": "dft", "known_error": "We have no test on magnets, and in our tests on 54 other crystals with direct gaps over 1.2 eV, it missed the refractive index measured below the gap by 3% on average."}, "notes": ["In a magnet one shift for all transitions is crude, and those within an ion's own shell, which colour many such crystals, are missing.", "The onsets share the error of HSE06's gap. In our tests on 44 magnetic insulators of 3d metals, HSE06 missed the measured gap, mostly an edge of absorption, by 0.7 eV on average, and was usually too wide.", "The remaining notes are on the crystal's structure and ground state.", "In our tests on oxides, the gap in r²SCAN with a U missed measured ones by 0.5 eV on average, and was about as often too wide as too narrow.", "r²SCAN+U can choose the wrong magnetic order, or give one to a crystal that really has none."], "structure": {"cell": {"a": 12.781, "b": 7.377, "c": 11.495, "beta": 100.81}, "sites": [["Ca", "4a", 0, 0.1244, 0], ["Ca", "4a", 0.2493, 0.1246, 0.5106], ["Fe", "4a", 0.0837, 0.0824, 0.7556], ["Fe", "4a", 0.3742, 0.3838, 0.7415], ["Zr", "4a", 0.0011, 0.357, 0.5228], ["Zr", "4a", 0.2533, 0.3717, 0.9734], ["Nb", "4a", 0.1254, 0.3737, 0.2481], ["Nb", "4a", 0.3702, 0.1117, 0.2596], ["O", "4a", 0.0171, 0.438, 0.7065], ["O", "4a", 0.0257, 0.1633, 0.2195], ["O", "4a", 0.0951, 0.1376, 0.5995], ["O", "4a", 0.1184, 0.3817, 0.4192], ["O", "4a", 0.1349, 0.373, 0.0844], ["O", "4a", 0.1569, 0.1363, 0.906], ["O", "4a", 0.2346, 0.1757, 0.2905], ["O", "4a", 0.2397, 0.4494, 0.7937], ["O", "4a", 0.3298, 0.4171, 0.567], ["O", "4a", 0.3357, 0.172, 0.0853], ["O", "4a", 0.3364, 0.1273, 0.7185], ["O", "4a", 0.4139, 0.3325, 0.9217], ["O", "4a", 0.4224, 0.0808, 0.4319], ["O", "4a", 0.4396, 0.3665, 0.283]], "relaxed_in": "r²SCAN+U (U = 2.5 eV on Fe)", "starting_structure": "a calculated one from the Materials Project"}, "values": {"refractive_index_at_long_wavelengths": 2.14, "electronic_permittivity": 4.56, "refractive_index_at_589_nm": 2.2, "refractive_index_at_589_nm_by_polarisation": {"at 7° from a": 2.16, "along b": 2.21, "nearly perpendicular to the ab plane": 2.24}, "birefringence_at_long_wavelengths": 0.08, "birefringence_at_589_nm": 0.087, "abbe_number": 23, "onset_of_direct_absorption_at_1_per_μm_eV": 3.85, "onset_above_band_gap_eV": 0.11, "onset_of_direct_absorption_at_10_per_μm_eV": 4.55, "direct_absorption_at_589_nm_per_μm": 0, "efficiency_of_an_ideal_solar_cell_0.5_μm_thick_by_direct_absorption_percent": 0.3}, "ground_state": {"method": "r²SCAN+U", "program": "dft", "energy_above_hull_meV_per_atom": 21, "magnetic_order": "antiferromagnetic"}, "notes_on_the_results": {"notes": ["Every transition is moved up by 1.03 eV, which makes the least direct gap 3.74 eV, as in HSE06. That is also its band gap.", "The transition across r²SCAN+U's least direct gap is weak: its Kane energy 2|p|²/m is 0.03 eV, as a mean over polarisations. Several states lie at each end, and the Kane energy is summed over those at one end. The first transition at that point whose mean Kane energy is 1 eV or more lies 1.38 eV higher.", "Some polarisation reaches 1 per μm at 3.75 eV, and at 4.06 eV all of them do, a spread of 0.30 eV. The first polarisation lies at 5° from a and the last nearly perpendicular to the ab plane, 81° apart. In between, the strongest absorption falls back to 1.7 per μm, at 3.82 eV.", "Up to 11 eV, the mean ε₂, smoothed by 0.1 eV, has peaks of 4.9 at 6.0 eV and 4.9 at 10.3 eV.", "The remaining notes are on the crystal's structure and ground state.", "Another structure of this formula, one from the Materials Project in space group C2/c, lies 9 meV per atom below the crystal."]}, "run_times": {"this_property": ["HSE06 single point with band energies (88 atoms, 9 k-points, bands at 3 k-points, spin-polarised): 5.3 min on 32 vCPUs (Intel Xeon).", "r²SCAN+U single point with independent-particle optics (88 atoms, 48 k-points, 24-point k-mesh for the optics, 770 bands, k·p interpolation between the k-points, spin-polarised): 19 min on 16 vCPUs (Intel Xeon).", "r²SCAN+U single point with independent-particle optics (88 atoms, 48 k-points, 1 k-point for the optics, 290 empty bands, spin-polarised): 49 min on 16 vCPUs (Intel Xeon).", "Together these used 21 vCPU-hours."]}}